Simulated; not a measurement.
{"formula": "Y5PtZn4", "space_group": "P4/mmm", "property": "relaxed structure and formation energy", "method": {"name": "r²SCAN", "program": "dft", "known_error": "On alloys and other crystals with few anions or none in our tests, it missed measured formation enthalpies by 0.05 eV per atom and volumes by 1.5% on average. Its competing phases and elements may have used any of our builds. Put on one zero, their energies agreed within 0.13 meV per atom in nine of ten, but about one magnetic run in fifty ended in another state."}, "notes": ["A learned potential took the relaxation's first steps, and DFT finished it. No distortion of lower symmetry was looked for, except any that an order of spins or orbitals brings, so the crystal may be unstable against one.", "The values with spin–orbit coupling rest on a further run, with no atom moved. All the others leave it out.", "The hull is built from a list of measured and predicted phases of these elements, in the same method. Most of those were relaxed by a learned potential and then loosely by DFT, which in a few left the potential's cell as it was.", "In our tests the cohesive energies of 22 transition metals missed by 0.4 eV per atom on average, and a compound carries its elements' errors in proportion.", "The states at the Fermi level are averaged over about 0.1 eV.", "A label such as Y1 counts that element's sites, in the structure's order.", "The formation energy is relative to hcp Y (ferromagnetic in r²SCAN, unlike the real metal; the moments lower that metal by about 40 meV per Y atom), fcc Pt and hcp Zn.", "Our list of phases has no other structure of this formula, so none was compared."], "structure": {"cell": {"a": 3.556, "c": 17.636}, "sites": [["Y", "1a", 0, 0, 0], ["Y", "2g", 0, 0, 0.2026], ["Y", "2g", 0, 0, 0.4055], ["Pt", "1d", 0.5, 0.5, 0.5], ["Zn", "2h", 0.5, 0.5, 0.1017], ["Zn", "2h", 0.5, 0.5, 0.3007]], "relaxed_in": "r²SCAN", "before_relaxation": {"source": "a calculated one from the Alexandria database", "space_group": "P4/mmm", "cell": {"a": 3.58, "c": 17.633}, "sites": [["Y", "1a", 0, 0, 0], ["Y", "2g", 0, 0, 0.2028], ["Y", "2g", 0, 0, 0.405], ["Pt", "1d", 0.5, 0.5, 0.5], ["Zn", "2h", 0.5, 0.5, 0.1019], ["Zn", "2h", 0.5, 0.5, 0.3008]]}}, "values": {"formation_energy_eV_per_atom": -0.575, "energy_above_hull_meV_per_atom": 15, "cohesive_energy_eV_per_atom": 3.79, "band_gap_eV": 0.0, "states_at_fermi_level_per_eV_per_atom": 0.76, "unenhanced_sommerfeld_coefficient_mJ_per_K2_per_mol_of_atoms": 1.79, "density_g_per_cm3": 6.71, "volume_Å3_per_atom": 22.31, "magnetic_order": "none", "formation_energy_with_spin_orbit_eV_per_atom": -0.569, "band_gap_with_spin_orbit_eV": 0.0, "states_at_fermi_level_with_spin_orbit_per_eV_per_atom": 0.75, "dimensions_of_bonding": 3, "is_polar": false, "nearest_neighbours_Å": {"Y–Pt": 3.02, "Y–Zn": 3.05}, "neighbours": {"Y1": "8 Zn at 3.09 Å and 6 Y (4 at 3.56 and 2 at 3.57 Å)", "Y2": "8 Zn (4 at 3.05 and 4 at 3.08 Å) and 6 Y (4 at 3.56, 1 at 3.57 and 1 at 3.58 Å)", "Y3": "4 Pt at 3.02 Å, 4 Zn at 3.12 Å and 6 Y (1 at 3.33, 4 at 3.56 and 1 at 3.58 Å)", "Pt": "8 Y at 3.02 Å [cube]", "Zn1": "8 Y (4 at 3.08 and 4 at 3.09 Å)", "Zn2": "8 Y (4 at 3.05 and 4 at 3.12 Å)"}, "shortest_distances_of_other_pairs_Å": {"Zn–Zn": 3.51, "Pt–Zn": 3.51, "Pt–Pt": 3.56}, "lowest_mixture_of_other_formulas": [{"formula": "YZn", "space_group": "Pm-3m", "share_of_atoms": 0.4, "formation_energy_eV_per_atom": -0.385, "structure_is_from": "the Materials Project"}, {"formula": "Y2Pt", "space_group": "Pnma", "share_of_atoms": 0.3, "formation_energy_eV_per_atom": -0.998, "structure_is_from": "the Materials Project"}, {"formula": "YZn2", "space_group": "Imma", "share_of_atoms": 0.3, "formation_energy_eV_per_atom": -0.453, "structure_is_by_analogy": true}], "energy_above_that_mixture_meV_per_atom": 15}, "notes_on_the_results": {"notes": ["The relaxed crystal is itself among the listed phases, one from Alexandria.", "No lower state came from starting with parallel or opposed spins. The first, coarse run had moments, which died in the relaxation."]}, "run_times": {"relaxation_and_ground_state": ["The learned potential PET-MAD, first guess at the structure, which DFT may not use (10 atoms): 13 s on 4 vCPUs (Intel Xeon).", "r²SCAN single point, 16 runs (10 atoms): from 9 s (144 k-points, light settings) to 22 s (144 k-points, spin-polarised, light settings) on 4 vCPUs (AMD EPYC), summing to 4.4 min.", "r²SCAN single point, 5 runs (20 atoms, spin-polarised, light settings): from 10 s (81 k-points) to 19 s (98 k-points) on 16 vCPUs (AMD EPYC), summing to 64 s.", "r²SCAN relaxation, 2 runs (10 atoms, 256 k-points, spin-polarised, 5 steps): 21 to 24 s each on 16 vCPUs (AMD EPYC).", "r²SCAN single point with band energies (10 atoms, 256 k-points, bands at 123 k-points): 11 s on 16 vCPUs (AMD EPYC).", "r²SCAN single point with density of states (10 atoms, 98 k-points, 784-point k-mesh for the density of states): 22 s on 4 vCPUs (AMD EPYC).", "r²SCAN+SOC single point with density of states (10 atoms, 98 k-points, 784-point k-mesh for the density of states): 20 s on 16 vCPUs (AMD EPYC).", "Together these used 57 vCPU-minutes."]}}